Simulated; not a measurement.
{"material": "amorphous SiO₂/largely crystalline HfO₂ with an oxide layer of 75% Ce and 25% Eu", "family": "dipole layers between amorphous silica and largely crystalline hafnia", "design": {"dopant": "Eu", "codopant": "Ce", "share": 75}, "added_cations_1e14_per_cm2": {"Ce": 5.44, "Eu": 1.81}, "method": "Learned potentials made this structure. NEP89 quenched the two films, and PET-MAD relaxed them, and then, with every mass set to 25 u, melted the middle of the stack at 5000 K, held it at 3200 K for 4.5 ps, cooled it to 1400 K in 9 ps and then to 100 K, and relaxed it. r²SCAN in VASP at 420 eV (PAW, Γ point, dipole correction) then relaxed it for up to 12 steps, towards 0.12 eV/Å. Atoms tagged 0 stayed where the potentials put them, and those tagged 2 moved as one body. A threshold shift is the vacuum step of a blank, which is the same stack with a layer of HfO₂, less this stack's. The learned potential is poor for open 4f shells, so it melted Y in place of Eu, and only the DFT relaxation tells the two apart. There Eu is trivalent, with its 4f electrons held in the core, so their levels are left out of the gap. Our DFT code has no PAW file of Eu, Gd or Yb with 4f in the core, so VASP calculated these cells. The undoped ones are our DFT code's.", "check_against_measurements": "This method missed its check: for six elements, differences between mean shifts were 0.32 V off, where 0.25 was allowed and predicting no change gives 0.44. That supports a large change's direction, and not its size. The other quantities are unchecked. No measured shift was compared for Ce. No measured shift was compared for Eu.", "limits": "There is no silicon channel, gate metal or fixed charge, and the layer was put at the interface by hand. The potentials have no explicit long-range electrostatics. PET-MAD's energies favour large dipoles more than r²SCAN's do, so it probably exaggerates differences between layers. The slab's free faces can set its gap. The melt's height is fixed by an assumed volume for each oxide, which the added thickness mostly repeats.", "note": "This is one small glass. Its step scatters from glass to glass by 0.6 to 1.2 V, depending on the layer, so only the mean of many is a prediction. A state's shares are of its weight inside VASP's PAW spheres, and another division would give other shares.", "zero_of_the_shifts": "The blank only adds HfO₂ to HfO₂, which should shift nothing, yet its vacuum step lies 0.26 ± 0.05 V from that of the stack with no layer, for an unknown cause. So the zero of these shifts is unsure by about that much, and those from the blank were mostly more negative than the measured ones.", "threshold_shift_of_all_cells_V": {"mean": -0.483, "standard_error": 0.062, "cells": 123, "mean_from_the_stack_with_no_layer": -0.203}, "r2SCAN": {"vacuum_step_hafnia_less_silica_eV": -0.61, "slab_gap_eV": 1.559, "highest_filled_state_shares": {"Si": 0.0, "O": 0.95, "Hf": 0.05, "Ce": 0.0, "Eu": 0.0}, "lowest_empty_state_shares": {"Si": 0.0, "O": 0.02, "Hf": 0.0, "Ce": 0.98, "Eu": 0.0}, "threshold_shift_V": -0.899, "largest_force_left_eV_per_angstrom": 0.396, "dopants": {"Ce": {"effective_coordination_number": 4.54, "oxygen_bond_angstrom": 2.219, "share_of_its_oxygens_on_Si": 0.5, "share_of_its_oxygens_on_Hf": 0.25}, "Eu": {"effective_coordination_number": 5.44, "oxygen_bond_angstrom": 2.337, "share_of_its_oxygens_on_Si": 0.18, "share_of_its_oxygens_on_Hf": 0.55}}, "Si_O_Si_bridges": 43, "oxygens_on_one_Si": 10, "O_O_bonds": 0}, "structure_from_the_learned_potentials": {"cell_angstrom": [10.5, 10.5, 30.0], "elements": "Si O O O O O O Si O Si O O Si O Si Si O O O O O O O Si O Si Si Si O Si O O Si O Si O O O Si Si O O O O O O Si Si O O O O O O Si Si O O O O O Si Si O O O O Si O Si O Si O Hf Hf O Hf Hf Hf O O Hf Hf O O Hf Hf O Hf O O O O O O O Hf O Hf Hf O O O Hf O O O O O O Hf O O Hf O O O Hf O O O Hf O O O Hf O Hf O O O O O O O Hf Hf O Hf Hf O O O O Ce Ce O O O Ce O O O O O Ce O O O Ce O O O O Eu Eu Ce", "tags": "00010101010100010110011010101001110000010110100111100011001011001011111012222121222122121121212221111221221122111111122222211221112121211221211111111111111111111111111", "positions_angstrom": [[4.192, 7.309, 6.495], [10.113, 2.678, 7.171], [5.676, 0.878, 5.373], [5.672, 4.74, 12.426], [7.445, 2.252, 6.878], [4.783, 6.232, 10.414], [2.158, 2.069, 6.649], [2.365, 7.238, 12.612], [2.629, 6.923, 6.267], [4.895, 8.696, 13.384], [1.363, 6.406, 8.595], [0.859, 9.416, 14.803], [7.486, 5.762, 8.829], [6.693, 7.176, 8.716], [5.198, 10.013, 6.192], [8.458, 0.297, 9.987], [8.448, 8.192, 6.628], [7.497, 4.972, 10.22], [9.613, 3.137, 11.98], [10.499, 6.681, 6.228], [5.989, 3.708, 5.505], [4.152, 2.946, 10.246], [5.09, 9.008, 14.923], [3.377, 1.341, 7.445], [9.576, 7.386, 15.316], [1.363, 6.176, 6.968], [0.023, 8.137, 14.266], [5.959, 2.256, 6.255], [9.763, 8.467, 12.886], [1.162, 3.162, 7.331], [6.44, 9.789, 7.213], [0.802, 3.794, 13.46], [0.82, 6.561, 10.169], [9.593, 10.212, 10.979], [8.837, 1.728, 7.475], [5.156, 6.067, 6.135], [8.263, 9.516, 9.031], [6.666, 4.734, 7.875], [5.213, 7.354, 9.333], [9.653, 3.357, 13.645], [4.788, 8.552, 5.589], [3.156, 10.421, 16.305], [1.892, 7.423, 11.071], [4.737, 2.256, 7.355], [6.972, 0.463, 10.663], [1.644, 3.34, 8.886], [6.424, 5.077, 6.281], [6.367, 9.49, 11.153], [5.332, 8.778, 10.144], [7.655, 8.518, 11.39], [0.542, 5.037, 16.261], [8.926, 6.031, 8.146], [8.643, 1.626, 9.083], [3.774, 10.405, 6.861], [9.286, 8.617, 11.382], [0.669, 3.689, 11.771], [4.245, 7.67, 8.092], [7.83, 5.786, 5.78], [5.519, 7.302, 12.815], [1.404, 4.589, 6.644], [8.718, 4.515, 14.24], [8.382, 1.7, 15.924], [8.938, 6.659, 6.635], [8.978, 0.225, 6.863], [3.314, 5.918, 12.605], [2.813, 1.052, 8.942], [0.698, 5.099, 10.931], [2.655, 2.468, 9.872], [1.717, 2.572, 11.226], [4.845, 6.039, 12.057], [1.235, 7.078, 13.76], [8.029, 9.513, 7.421], [4.367, 1.661, 20.654], [9.596, 1.525, 24.201], [4.349, 9.358, 23.1], [0.85, 7.919, 24.624], [6.097, 1.523, 24.201], [0.85, 3.118, 19.326], [9.596, 6.774, 24.199], [4.444, 9.646, 20.957], [2.598, 8.242, 22.807], [7.846, 9.361, 23.103], [2.598, 6.771, 24.196], [4.369, 4.355, 20.865], [0.844, 5.478, 24.566], [0.848, 4.108, 23.098], [9.555, 5.738, 20.438], [7.842, 5.481, 24.573], [2.615, 0.579, 20.523], [0.83, 9.633, 20.948], [7.848, 2.673, 24.627], [0.784, 6.857, 20.655], [6.098, 2.994, 22.811], [6.812, 1.343, 15.585], [7.849, 7.922, 24.627], [4.347, 7.919, 24.625], [7.846, 4.111, 23.101], [2.471, 4.441, 19.019], [7.879, 8.365, 19.382], [6.082, 0.574, 20.416], [7.801, 9.635, 20.957], [2.598, 2.991, 22.806], [4.345, 2.67, 24.625], [4.305, 8.367, 19.339], [7.843, 0.232, 24.575], [9.586, 0.272, 22.616], [7.831, 1.654, 20.549], [6.158, 9.731, 18.83], [0.85, 2.67, 24.625], [2.593, 0.267, 22.615], [2.579, 5.784, 20.485], [9.452, 7.12, 18.793], [4.386, 6.863, 20.728], [4.294, 3.158, 19.118], [6.143, 4.502, 18.887], [9.578, 9.62, 19.06], [7.868, 6.925, 20.812], [0.848, 9.358, 23.099], [9.596, 8.246, 22.812], [6.093, 0.271, 22.615], [0.844, 0.229, 24.568], [4.347, 4.109, 23.098], [2.594, 5.517, 22.614], [1.38, 2.369, 16.405], [2.633, 7.173, 18.963], [6.098, 6.771, 24.2], [6.092, 5.52, 22.613], [6.143, 5.73, 20.516], [6.191, 7.141, 18.926], [1.086, 8.691, 17.25], [4.348, 0.228, 24.571], [9.582, 4.433, 18.866], [6.098, 8.244, 22.812], [2.54, 1.932, 18.92], [9.585, 5.521, 22.614], [7.874, 3.061, 19.026], [9.621, 0.542, 20.492], [9.597, 2.995, 22.812], [2.598, 1.522, 24.198], [0.845, 8.368, 19.245], [4.347, 5.477, 24.57], [2.636, 9.674, 19.121], [7.85, 4.344, 20.858], [0.765, 4.353, 20.957], [6.289, 3.22, 10.877], [2.824, 8.259, 15.914], [9.964, 7.484, 10.397], [4.531, 8.259, 17.295], [6.78, 2.505, 12.654], [9.148, 5.52, 16.343], [9.288, 2.057, 14.548], [4.234, 3.839, 17.167], [0.861, 1.681, 20.799], [5.552, 9.866, 12.489], [6.021, 1.923, 18.729], [2.544, 4.066, 15.683], [9.203, 0.465, 16.536], [4.262, 3.432, 14.494], [3.398, 6.153, 15.854], [6.276, 3.65, 14.488], [8.244, 3.046, 16.886], [3.266, 8.506, 13.147], [6.787, 5.4, 15.87], [9.714, 1.907, 18.919], [5.343, 10.422, 16.624], [5.22, 5.895, 17.172], [0.874, 0.372, 16.638]]}, "structure_after_r2SCAN": {"cell_angstrom": [10.5, 10.5, 30.0], "elements": "Si O O O O O O Si O Si O O Si O Si Si O O O O O O O Si O Si Si Si O Si O O Si O Si O O O Si Si O O O O O O Si Si O O O O O O Si Si O O O O O Si Si O O O O Si O Si O Si O Hf Hf O Hf Hf Hf O O Hf Hf O O Hf Hf O Hf O O O O O O O Hf O Hf Hf O O O Hf O O O O O O Hf O O Hf O O O Hf O O O Hf O O O Hf O Hf O O O O O O O Hf Hf O Hf Hf O O O O Ce Ce O O O Ce O O O O O Ce O O O Ce O O O O Eu Eu Ce", "tags": "00010101010100010110011010101001110000010110100111100011001011001011111012222121222122121121212221111221221122111111122222211221112121211221211111111111111111111111111", "positions_angstrom": [[4.192, 7.309, 6.495], [10.113, 2.678, 7.171], [5.676, 0.878, 5.373], [5.637, 4.7, 12.419], [7.445, 2.252, 6.878], [4.794, 6.211, 10.397], [2.158, 2.069, 6.649], [2.326, 7.197, 12.586], [2.629, 6.923, 6.267], [4.839, 8.696, 13.332], [1.363, 6.406, 8.595], [0.677, 9.329, 14.779], [7.486, 5.762, 8.829], [6.693, 7.176, 8.716], [5.198, 10.013, 6.192], [8.448, 0.296, 9.992], [8.448, 8.192, 6.628], [7.514, 4.982, 10.221], [9.529, 3.012, 11.817], [10.499, 6.681, 6.228], [5.989, 3.708, 5.505], [4.136, 2.968, 10.222], [5.035, 9.002, 14.866], [3.377, 1.341, 7.445], [9.481, 7.198, 15.222], [1.363, 6.176, 6.968], [-0.07, 8.004, 14.219], [5.959, 2.256, 6.255], [9.705, 8.334, 12.828], [1.162, 3.162, 7.331], [6.44, 9.789, 7.213], [0.66, 3.681, 13.363], [0.763, 6.53, 10.144], [9.566, 10.188, 10.99], [8.837, 1.728, 7.475], [5.156, 6.067, 6.135], [8.263, 9.516, 9.031], [6.666, 4.734, 7.875], [5.213, 7.354, 9.333], [9.536, 3.179, 13.491], [4.788, 8.552, 5.589], [2.971, 10.274, 16.201], [1.823, 7.378, 11.062], [4.737, 2.256, 7.355], [6.944, 0.467, 10.627], [1.644, 3.34, 8.886], [6.424, 5.077, 6.281], [6.328, 9.504, 11.126], [5.296, 8.788, 10.12], [7.605, 8.524, 11.365], [0.532, 4.865, 16.015], [8.926, 6.031, 8.146], [8.643, 1.626, 9.083], [3.774, 10.405, 6.861], [9.237, 8.579, 11.34], [0.585, 3.622, 11.684], [4.245, 7.67, 8.092], [7.83, 5.786, 5.78], [5.478, 7.3, 12.778], [1.404, 4.589, 6.644], [8.594, 4.296, 14.135], [8.29, 1.538, 15.732], [8.938, 6.659, 6.635], [8.978, 0.225, 6.863], [3.292, 5.893, 12.576], [2.813, 1.052, 8.942], [0.612, 5.055, 10.882], [2.648, 2.46, 9.867], [1.683, 2.527, 11.193], [4.826, 6.012, 12.04], [1.212, 7.021, 13.744], [8.029, 9.513, 7.421], [4.547, 1.43, 20.486], [9.73, 1.279, 23.964], [4.482, 9.112, 22.863], [0.983, 7.673, 24.387], [6.231, 1.277, 23.964], [1.001, 2.824, 18.947], [9.73, 6.528, 23.963], [4.578, 9.411, 20.761], [2.732, 7.995, 22.57], [7.98, 9.115, 22.866], [2.732, 6.525, 23.96], [4.455, 4.105, 20.643], [0.978, 5.232, 24.329], [0.981, 3.861, 22.861], [9.701, 5.47, 20.222], [7.976, 5.235, 24.336], [2.77, 0.36, 20.323], [0.94, 9.386, 20.748], [7.982, 2.427, 24.39], [0.912, 6.593, 20.469], [6.231, 2.747, 22.575], [6.708, 1.277, 15.375], [7.982, 7.676, 24.39], [4.48, 7.673, 24.389], [7.98, 3.865, 22.864], [2.62, 4.227, 18.671], [8.009, 8.12, 19.192], [6.221, 0.334, 20.237], [7.948, 9.394, 20.738], [2.731, 2.745, 22.569], [4.479, 2.424, 24.388], [4.411, 8.134, 19.19], [7.976, -0.014, 24.339], [9.719, 0.026, 22.379], [7.944, 1.416, 20.352], [6.253, 9.491, 18.668], [0.984, 2.423, 24.388], [2.727, 0.021, 22.378], [2.682, 5.489, 20.243], [9.592, 6.902, 18.638], [4.504, 6.589, 20.5], [4.465, 2.904, 18.94], [6.261, 4.264, 18.724], [9.724, 9.423, 18.829], [8.006, 6.676, 20.601], [0.982, 9.111, 22.862], [9.73, 8.0, 22.575], [6.226, 0.024, 22.378], [0.978, -0.018, 24.331], [4.481, 3.862, 22.862], [2.728, 5.271, 22.377], [1.216, 2.278, 16.785], [2.738, 6.942, 18.786], [6.231, 6.525, 23.963], [6.225, 5.274, 22.377], [6.282, 5.51, 20.323], [6.32, 6.938, 18.76], [1.097, 8.469, 17.12], [4.482, -0.018, 24.334], [9.657, 4.201, 18.622], [6.232, 7.998, 22.575], [2.795, 1.706, 18.762], [9.719, 5.275, 22.378], [8.0, 2.83, 18.858], [9.746, 0.315, 20.281], [9.731, 2.749, 22.575], [2.731, 1.276, 23.961], [0.964, 8.113, 19.118], [4.481, 5.231, 24.333], [2.763, 9.433, 18.952], [7.99, 4.1, 20.647], [0.929, 4.093, 20.661], [6.289, 3.235, 10.862], [2.811, 8.136, 15.834], [9.911, 7.466, 10.331], [4.575, 8.11, 17.149], [6.762, 2.461, 12.604], [9.082, 5.28, 16.198], [9.267, 1.852, 14.398], [4.435, 3.533, 16.903], [0.999, 1.41, 20.46], [5.486, 9.879, 12.445], [6.131, 1.657, 18.502], [2.5, 3.892, 15.736], [8.984, 0.241, 16.371], [4.061, 3.223, 14.301], [3.337, 5.942, 15.803], [6.065, 3.478, 14.488], [8.24, 2.868, 16.71], [3.212, 8.486, 13.095], [6.793, 5.25, 15.735], [9.781, 1.663, 18.706], [5.257, 10.407, 16.622], [5.22, 5.738, 17.072], [0.645, 0.155, 16.612]]}, "run_times": ["melt and quench of 2 cells with the learned potential PET-MAD, 64 runs (167 atoms): 2,068 to 5,262 s each on 4 vCPUs (AMD EPYC, Intel Xeon).", "r²SCAN relaxation in VASP, 128 runs (167 atoms): 1,281 to 13,931 s each on 16 vCPUs (AMD EPYC, Intel Xeon).", "HSE06 single point in VASP, 4 runs (167 atoms): 1,666 to 3,541 s each on 16 vCPUs (AMD EPYC, Intel Xeon)."]}